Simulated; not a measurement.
{"formula": "Si2BAs", "space_group": "I-42d", "property": "vacancy", "of": {"defect": "Si vacancy", "charge": 0}, "method": {"name": "r²SCAN supercell, relaxed in a fixed cell", "program": "dft", "known_error": "In 25 pure metals the vacancy's energy was 0.3 eV from the measured one on average and up to 1.1 eV off, and five vacancies other than O's in compounds with a gap were 0.2 to 1.1 eV too low; no alloy or metallic compound was checked, and of magnetic compounds only two oxides, whose O vacancies were 0.3 and 0.9 eV too high."}, "notes": ["It is in a supercell of 64 atoms that repeats every 10.2 Å.", "Only the neutral defect was calculated, though in a crystal with a gap a charged one may cost less."], "caution": "Some of these results are doubtful; see the notes after them.", "structure": {"cell": {"a": 5.085, "c": 10.043}, "sites": [["Si", "8d", 0.188, 0.25, 0.125], ["B", "4a", 0, 0, 0], ["As", "4b", 0, 0, 0.5]], "relaxed_in": "r²SCAN", "starting_structure": "a calculated one from the Alexandria database"}, "values": {"formation_energy_with_its_atom_put_in_its_element_eV": 3.16, "element_as": "Si (space group Fd-3m)", "change_of_net_moment_muB": 0.0}, "ground_state": {"method": "r²SCAN", "program": "dft", "energy_above_hull_meV_per_atom": 20, "magnetic_order": "none"}, "notes_on_the_results": {"notes": ["With no atom moved, it would take 4.13 eV in a run without spin, and perhaps far less with spin.", "Relaxing moves the nearest atoms: 2 B by 0.39 Å outwards; 2 As by 0.22 Å inwards.", "The crystal's gap in r²SCAN is 0.27 eV, and the vacancy leaves no level deep in it, and no free electrons or holes.", "A learned potential (PET-OMat) gave DFT its first guess, and found no other low minimum by pushing the atoms around this vacancy. From the undistorted crystal, DFT reached the same energy. A further starting structure for DFT had a new bond between two of the vacancy's anions. That gave no clearly lower form.", "The crystal lies above a mixture that has elemental Si, so Si's chemical potential in it may be above the element's, which would raise the energy by as much.", "The remaining notes are on the crystal's structure and ground state.", "In r²SCAN, a gap as narrow as this crystal's is often half the real one, or less."]}, "run_times": {"this_property": ["The learned potential PET-OMat, relaxations of a supercell with a vacancy (63 atoms, 1 defect position): 27 s on 16 vCPUs (AMD EPYC).", "r²SCAN relaxation in a fixed cell, 4 runs (16 k-points): from 26 s (64 atoms, 4 steps) to 47 s (63 atoms, 9 steps) on 16 vCPUs (AMD EPYC), summing to 2.3 min.", "r²SCAN single point, 8 runs (63 atoms): from 23 s (16 k-points) to 37 s (16 k-points, spin-polarised) on 16 vCPUs (AMD EPYC), summing to 4.4 min.", "r²SCAN single point (8 atoms, 128 k-points): 6 s on 4 vCPUs (AMD EPYC).", "Together these used 1.9 vCPU-hours.", "Its runs, timed or not, include those on the perfect crystal, but not any shared ones behind its element's energy."]}}